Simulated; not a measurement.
{"formula": "AgMg2AlSe4", "space_group": "I-42m", "property": "barrier to an ion's migration", "of": {"ion": "Ag", "charge": 1, "mechanism": "vacancy", "path": "the easiest that leads in all three directions"}, "method": {"name": "r²SCAN+rVV10 in a supercell, on paths from nudged elastic bands in the learned potential PET-MAD", "program": "The DFT code, with UPET 0.3.1 and ASE 3.30 for the paths", "known_error": ""}, "notes": ["The barrier is the least energy, above the lowest form of one isolated vacancy, at which the hops that were found join into one network in three directions. The energy to make the vacancy, its binding to other defects, and zero-point motion are left out.", "The supercell has 64 atoms and repeats every 11.9 Å, with the crystal's lattice held. The vacancy is made by removing Ag⁺, against a uniform background charge, so no polaron goes with it.", "The potential's own figures, the neighbours at the saddle and the size corrections come from structures that the learned potential PET-MAD relaxed and DFT didn't. The potential was trained on r²SCAN, and has no notion of charge.", "Each energy has its own size correction, for the strain between the defect and its periodic copies, which the potential finds in a cell of 320 atoms.", "The search follows a limited number of forms and hops, and can miss a lower path.", "Fixed settings of the search for hops, unless a run says otherwise: BFGS relaxes the defect's forms to 0.015 eV/Å or for 150 steps, whichever comes first. Each hop is first relaxed halfway along, in up to 5 of the roomiest ways past the atoms in between. Only hops that may bear on a barrier, and a few more, get a band, by one of those ways. Another way gets one only if its middle lies below that band's top, so a lower way can be missed. A band starts with 5 to 9 images between its ends, and has springs of 1 eV/Å² and the improved tangent. FIRE moves it to 0.3 eV/Å or for 25 steps, and then, with its top image climbing and looser limits for the others, to 0.04 eV/Å or for 80 steps. A band that passes a resting place is split there. A top image that hasn't settled is then moved on its own, by BFGS. A hop is given up if its ends relax to other places, if over 0.12 eV/Å is left on its top image, or if an atom jumps over 2.2 Å between images. In a larger cell BFGS relaxes each form and saddle to 0.01 eV/Å or for 110 steps, with a saddle kept from moving along its unstable mode, or along its band if none is found. It counts as lost there if its fastest atom's distance to one of its 4 nearest neighbours changes by over 0.3 Å. Any band still running 120 minutes into the search is stopped, and so is any relaxation at 180 minutes.", "Fixed settings of the denser bands in PET-MAD: up to 12 hops that still have no saddle, and may decide the easiest path or the barrier that was asked for, get such bands from two starts, and keep the lower. Those have 7 to 35 images between their ends, whatever number the run has set, and springs of 5 eV/Å². FIRE moves them whole for up to 250 steps, and only then do their top images climb, by BFGS. They are given up 220 minutes into the search, and in this potential the search's other two limits on time are 180 minutes longer than usual.", "Fixed settings of DFT's correction of a hop: it takes up to 10 quasi-Newton steps, which start from the potential's force constants and move no atom over 0.2 Å. They end once the next is predicted to change the energy by under 0.02 eV, or 0.06 after the last that is allowed, and that change is added. A saddle whose first forces reach 0.15 eV/Å (rms) is also tested by a step off it, if any step is left.", "The remaining notes are on the crystal's structure and ground state.", "r²SCAN+rVV10 puts Cu's and Ag's filled d levels too high, so such a compound's gap is typically 0.6 to 1.1 eV too narrow, and can close."], "caution": "Some of these results are doubtful; see the notes after them.", "values": {"barrier_in_all_three_directions_eV": 1.71, "hops_calculated_in_DFT": [{"between": "two Ag sites", "length_Å": 7.05, "direction": "along ⟨111⟩", "saddle_above_the_lowest_form_eV": 1.71}], "neighbours_of_the_moving_ion": {"at_the_limiting_saddle": "3 Se at 2.53 to 2.59 Å and 2 Mg at 2.64 to 2.68 Å", "nearest_other_atom_there": "Al at 2.65 Å", "nearest_Se_there_had_they_not_moved": "2.34 to 2.48 Å", "nearest_Se_when_it_is_on_its_lattice_site": "4 at 2.66 Å"}, "size_correction_in_the_barrier_eV": -0.07, "by_the_learned_potential_alone": {"barrier_in_all_three_directions_eV": 1.74, "energies_along_the_limiting_hop_without_size_correction_eV": [0.0, 0.55, 1.18, 1.8, 1.57, 1.45, 1.62, 1.47, 1.27, 0.58, 0.0], "limiting_hop_bows_by_Å": 3.4}}, "structure": {"cell": {"a": 5.972, "c": 11.287}, "sites": [["Ag", "2a", 0, 0, 0], ["Mg", "4d", 0, 0.5, 0.25], ["Al", "2b", 0, 0, 0.5], ["Se", "8i", 0.2305, 0.2305, 0.3775]], "relaxed_in": "r²SCAN+rVV10", "starting_structure": "a calculated one from the Alexandria database"}, "ground_state": {"method": "r²SCAN+rVV10", "program": "dft", "energy_above_hull_meV_per_atom": 10, "magnetic_order": "none"}, "notes_on_the_results": {"notes": ["For the vacancy and the saddle, DFT's energy is that of a structure which the potential relaxed and DFT didn't, since DFT's forces on it were already small. As the potential relaxes it, the path of the 1.71 eV hop bows 3.4 Å, so there may be other ways between its ends, which weren't followed.", "In the potential, and before any correction for the cell's size, the limiting hop has a resting place on the way, 0.35 eV below the saddle.", "On the potential's vacancy and saddle, r²SCAN+rVV10 found forces of 0.03 eV/Å (rms), for which the change from relaxing, under 0.02 eV, was only estimated.", "Of 3 candidate hops, the potential has a finished band for each. With no correction for the cell's size, it has the limiting hop's top at 1.80 eV. The lowest hops that this calculation left to the potential are one of 5.97 Å along a, with its top at 1.34 eV; one of 8.45 Å along ⟨110⟩, at 1.61 eV by a path that bows 2.7 Å.", "The easiest path, which crosses the crystal in the ab plane, takes 1.19 eV, by a calculation that rests partly on structures which only the potential relaxed.", "In the supercell the potential has 1.34 eV for the saddle that limits its own easiest path, and on the same structures, with no atom moved, a second potential, PET-OMat, has 1.24 eV."]}, "run_times": {"this_property": ["The learned potential PET-MAD, relaxations and nudged elastic bands for a vacancy's hops, then single points of the smaller cell in PET-OMat (63 atoms, at least 3 paths, minima and saddles relaxed again with 319 atoms): 17 min on 16 vCPUs (AMD EPYC).", "The learned potential PET-MAD, finite-difference Hessian to precondition DFT's steps, 2 runs (63 atoms): 51 to 58 s each on 4 vCPUs (AMD EPYC).", "r²SCAN+rVV10 single point, 2 runs (63 atoms, 1 k-point, charged cell): 31 to 41 s each on 4 vCPUs (AMD EPYC).", "Together these used 4.8 vCPU-hours."]}}